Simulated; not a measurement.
{"formula": "Rb2SiP4O13", "space_group": "P-1", "property": "band gap under pressure", "method": {"name": "r²SCAN, from cells of slightly less and more volume with the shape and atoms relaxed, at 0 K", "program": "dft", "known_error": "In our tests of r²SCAN on nine mostly stiff crystals without moments, the gap's dE/d ln V was on average 1.0 eV from the measured one and its dE/dP 7 meV per GPa, though a soft crystal's error per GPa can be many times that."}, "notes": ["The remaining notes are on the crystal's structure and ground state.", "The gap in r²SCAN is typically 20 to 30% too narrow, by our tests."], "structure": {"cell": {"a": 4.865, "b": 7.73, "c": 15.182, "alpha": 84.41, "beta": 83.92, "gamma": 81.97}, "sites": [["Rb", "2i", 0.172, 0.2464, 0.4884], ["Rb", "2i", 0.226, 0.1883, 0.9704], ["Si", "2i", 0.0469, 0.4343, 0.2412], ["P", "2i", 0.1745, 0.9108, 0.6924], ["P", "2i", 0.1826, 0.8131, 0.2118], ["P", "2i", 0.3945, 0.7188, 0.8501], ["P", "2i", 0.4851, 0.5839, 0.3368], ["O", "2i", 0.0141, 0.1016, 0.7081], ["O", "2i", 0.0408, 0.2166, 0.2899], ["O", "2i", 0.0536, 0.653, 0.1933], ["O", "2i", 0.2036, 0.4871, 0.6715], ["O", "2i", 0.2196, 0.5812, 0.8266], ["O", "2i", 0.2303, 0.937, 0.134], ["O", "2i", 0.2965, 0.3582, 0.1555], ["O", "2i", 0.3029, 0.7934, 0.936], ["O", "2i", 0.3138, 0.448, 0.3096], ["O", "2i", 0.3214, 0.922, 0.6027], ["O", "2i", 0.3721, 0.8739, 0.77], ["O", "2i", 0.3846, 0.6497, 0.424], ["O", "2i", 0.4584, 0.7433, 0.2578]], "relaxed_in": "r²SCAN", "starting_structure": "a measured one from the Crystallography Open Database"}, "values": {"gap_slope_with_pressure_meV_per_GPa": 141, "gap_slope_with_log_volume_eV": -4.27, "least_direct_gap_slope_with_log_volume_eV": -4.21, "hydrostatic_bulk_modulus_GPa": 30.2}, "ground_state": {"method": "r²SCAN", "program": "dft", "energy_above_hull_meV_per_atom": 0, "band_gap_eV": 6.19, "magnetic_order": "none"}, "notes_on_the_results": {"notes": ["With 2% less and more volume (steps of 0.02 in ln V), and the shape and atoms relaxed, the pressure changes by +0.64 and −0.56 GPa, which is a bulk modulus of 30.2 GPa. Each 1% of volume changes a by 0.13%, b by 0.28% and c by 0.57%, and the angles too.", "The r²SCAN gap changes by +86 meV when squeezed and by −85 meV when stretched, so dE/d ln V is −4.27 eV and dE/dP is 141.2 meV per GPa.", "The least direct gap changes by +85 meV when squeezed and by −84 meV when stretched, so its dE/d ln V is −4.21 eV and its dE/dP is 139.2 meV per GPa."]}, "run_times": {"this_property": ["r²SCAN relaxation in a fixed cell, 11 runs (40 atoms, 80 k-points): from 32 s (2 steps) to 94 s (7 steps) on 16 vCPUs (AMD EPYC), summing to 13 min.", "r²SCAN single point with band energies, 3 runs (40 atoms, 20 k-points, bands at 56 k-points): 22 to 24 s each on 16 vCPUs (AMD EPYC), summing to 69 s.", "Together these used 3.6 vCPU-hours."]}}